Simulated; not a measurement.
{"formula": "Hg3NbF6", "space_group": "P-31m", "property": "Bader charges", "method": {"name": "r²SCAN+rVV10, with Bader's analysis of the density", "program": "our DFT code", "known_error": "In our tests on over 100 crystals, our DFT code's and VASP's mean charges of an element differed by 0.01 e in the median, and by about 0.3 e at most, in perchlorates, where our DFT code's match a calculation with all the electrons."}, "notes": ["A Bader charge is not an oxidation state: in a salt it's usually smaller, and in an alloy it also counts how the atoms share the space.", "Our own script averages the atoms' charges, and gives any maximum of the density on a bond between two like atoms of a non-metal or metalloid to those atoms.", "Electrons between the atoms, as in an electride, count as an atom's unless the density has a maximum there.", "The values leave out spin–orbit coupling."], "values": {"mean_charges_e": {"Hg": 0.31, "Nb": 3.15, "F": -0.68}, "mean_basin_volumes_Å3": {"Hg": 22.7, "Nb": 8.5, "F": 14.5}}, "structure": {"cell": {"a": 5.047, "c": 7.419}, "sites": [["Hg", "1a", 0, 0, 0], ["Hg", "2c", "1/3", "2/3", 0], ["Nb", "1b", 0, 0, 0.5], ["F", "6k", 0.3044, 0, 0.3475]], "relaxed_in": "r²SCAN+rVV10", "starting_structure": "a calculated one from the Materials Project"}, "ground_state": {"method": "r²SCAN+rVV10", "program": "our DFT code", "energy_above_hull_meV_per_atom": 0, "magnetic_order": "none"}, "run_times": {"this_property": ["Our DFT code, r²SCAN+rVV10 single point with Bader charges (10 atoms, 700 k-points): 8 s on 16 vCPUs (AMD EPYC)."]}}